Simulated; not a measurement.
{"formula": "SrAu2GaGe", "space_group": "P4/nmm", "property": "Bader charges", "method": {"name": "r²SCAN, with Bader's analysis of the density", "program": "our DFT code", "known_error": "In our tests on over 100 crystals, our DFT code's and VASP's mean charges of an element differed by 0.01 e in the median, and by about 0.3 e at most, in perchlorates, where our DFT code's match a calculation with all the electrons."}, "notes": ["Sites are numbered by element in the order of the structure's list, and are given only where an element's atoms differ by 0.05 e or more.", "A Bader charge is not an oxidation state: in a salt it's usually smaller, and in an alloy it also counts how the atoms share the space.", "Our own script averages the atoms' charges, and gives any maximum of the density on a bond between two like atoms of a non-metal or metalloid to those atoms.", "Electrons between the atoms, as in an electride, count as an atom's unless the density has a maximum there.", "The values leave out spin–orbit coupling."], "structure": {"origin_choice": 2, "cell": {"a": 4.476, "c": 10.63}, "sites": [["Sr", "2c", 0.25, 0.25, 0.2459], ["Au", "2a", 0.75, 0.25, 0], ["Au", "2c", 0.25, 0.25, 0.6269], ["Ga", "2b", 0.75, 0.25, 0.5], ["Ge", "2c", 0.25, 0.25, 0.8672]], "relaxed_in": "r²SCAN", "starting_structure": "a calculated one from the Open Quantum Materials Database"}, "values": {"mean_charges_e": {"Sr": 1.44, "Au": -0.94, "Ga": 0.37, "Ge": 0.08}, "charges_of_unlike_sites_e": {"Au1": -0.68, "Au2": -1.2}, "mean_basin_volumes_Å3": {"Sr": 18.7, "Au": 25.9, "Ga": 17.0, "Ge": 19.0}}, "ground_state": {"method": "r²SCAN", "program": "our DFT code", "energy_above_hull_meV_per_atom": 0, "magnetic_order": "none"}, "run_times": {"this_property": ["Our DFT code, r²SCAN single point with Bader charges (10 atoms, 432 k-points): 29 s on 4 vCPUs (AMD EPYC)."]}}